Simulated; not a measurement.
{"formula": "SiS2", "space_group": "I-42d", "property": "Seebeck coefficient against doping and temperature", "of": {"carriers": "holes"}, "method": {"name": "Boltzmann equation at a constant relaxation time, on HSE06's bands with spin–orbit coupling, as our own script fitted them to its levels and r²SCAN's", "program": "The DFT code and BoltzTraP2 26.3.1"}, "notes": ["BoltzTraP2 interpolated the bands from 203 k-points that symmetry leaves distinct, and misses further points near the edges by about 1 meV.", "Each mass is that of one parabolic band with as many holes and the same conductivity or Seebeck coefficient.", "The values without an axis are for grains of all orientations side by side.", "While one sign of carrier conducts, the coefficient depends on how the relaxation time changes with energy, and not on its length. The second set of values has scattering in proportion to the density of states, which in doped crystals missed measurements by more, nearly always falling short, and sometimes had the wrong sign.", "Doping only moves the Fermi level in the static crystal's bands, which is crude at 10²¹ per cm³. Phonon drag and polarons are left out, and whether the crystal can be so doped or so heated isn't calculated.", "The remaining notes are on the crystal's structure and ground state.", "The measured crystal that matches it was made under high pressure, and may be only metastable at normal pressure.", "A real form can lie above another if it is made at high pressure or temperature. DFT can also misrank two forms, as r²SCAN puts rutile above anatase, and hcp Co above bcc.", "The gap in r²SCAN is typically 20 to 30% too narrow, by our tests."], "caution": "Some of these results are doubtful; see the notes after them.", "structure": {"cell": {"a": 5.553, "c": 8.7}, "sites": [["Si", "4a", 0, 0, 0], ["S", "8d", 0.2177, 0.25, 0.125]], "relaxed_in": "r²SCAN", "starting_structure": "a measured one from the Crystallography Open Database"}, "values": {"net_doping_per_cm3": [1e+18, 1e+19, 1e+20, 1e+21], "seebeck_coefficient_microvolt_per_K": {"300 K": [635, 438, 248, 103], "600 K": [754, 556, 360, 183], "900 K": [816, 618, 421, 231]}, "seebeck_coefficient_with_scattering_by_density_of_states_microvolt_per_K": {"300 K": [547, 350, 168, 28], "600 K": [661, 463, 268, 93], "900 K": [731, 533, 336, 150]}, "seebeck_coefficient_by_axis_microvolt_per_K": {"a": {"300 K": [636, 439, 249, 102], "600 K": [754, 556, 360, 182], "900 K": [817, 619, 421, 232]}, "c": {"300 K": [634, 436, 247, 105], "600 K": [754, 556, 361, 183], "900 K": [816, 617, 420, 230]}}, "conductivity_over_relaxation_time_1e18_per_ohm_m_s": {"300 K": [0.021, 0.21, 2.0, 16], "600 K": [0.015, 0.15, 1.4, 12], "900 K": [0.011, 0.11, 1.1, 9.9]}, "conductivity_over_relaxation_time_by_axis_1e18_per_ohm_m_s": {"a": {"300 K": [0.02, 0.2, 2.0, 16], "600 K": [0.014, 0.14, 1.4, 12], "900 K": [0.011, 0.11, 1.1, 9.7]}, "c": {"300 K": [0.022, 0.22, 2.1, 17], "600 K": [0.015, 0.15, 1.5, 13], "900 K": [0.011, 0.11, 1.1, 10]}}, "fermi_level_below_the_valence_band_top_eV": {"300 K": [-0.12, -0.06, 0.0, 0.1], "600 K": [-0.32, -0.2, -0.08, 0.06], "900 K": [-0.55, -0.37, -0.19, 0.0]}, "conductivity_mass_in_electron_masses": {"300 K": [1.3, 1.4, 1.4, 1.8], "600 K": [1.9, 1.9, 2.0, 2.3], "900 K": [2.6, 2.6, 2.6, 2.8]}, "seebeck_mass_in_electron_masses": {"300 K": [3.0, 3.0, 3.1, 3.7], "600 K": [3.8, 3.8, 3.8, 4.1], "900 K": [4.1, 4.1, 4.1, 4.2]}, "highest_power_factor_over_relaxation_time_1e10_W_per_m_K2_s": {"300 K": 17, "600 K": 42, "900 K": 53}, "doping_at_that_power_factor_per_cm3": {"300 K": 6e+20, "600 K": 1e+21, "900 K": 1e+21}, "seebeck_coefficient_at_that_power_factor_microvolt_per_K": {"300 K": 125, "600 K": 183, "900 K": 231}, "gap_of_these_bands_eV": 4.19}, "ground_state": {"method": "r²SCAN", "program": "dft", "energy_above_hull_meV_per_atom": 22, "magnetic_order": "none"}, "notes_on_the_results": {"notes": ["The bands are r²SCAN's, corrected by a fit to HSE06's own levels at 60 k-points. Near the edges the fit misses a point that is left out of it by about 3 meV, on average.", "The bands have a gap of 4.19 eV, against a gap of 3.53 eV in r²SCAN with spin–orbit coupling.", "Within 0.3 eV of their top, the valence bands have maxima at a point near k = (0.67, 0, 0) (4 valleys, with one spin), at a point near k = (0.67, 0, 0) (4 valleys, with one spin, 0.02 eV lower), at Γ (one valley, 0.14 eV lower), at the zone-boundary point k = (0, 0, 1) (one valley, 0.20 eV lower) and further off at other points. Here k is in the reciprocal axes of the conventional cell. Valleys with a barrier of under 15 meV between them count as one. Where the coupling parts the spins, a valley that is named for a point may lie beside it.", "The highest power factor is sought among the dopings of 10¹⁷ to 10²¹ per cm³ that give the coefficient the carriers' own sign, and leave the Fermi level within 0.5 eV of the gap. At 600 and 900 K it is still rising at one of those limits.", "The remaining notes are on the crystal's structure and ground state.", "The crystal lies 22 meV per atom above another structure of this formula, one built by analogy with a form of GeS₂, in space group P2_1/c, whose strongest bonds, judged by their lengths, form layers."], "on_the_method": {"known_error": "In our only tests with gaps over 1 eV in r²SCAN, on three oxides and TiCoSb, whose gaps reach 2.2 eV, it fell short of all 14 measured coefficients, typically by a third."}}, "run_times": {"this_property": ["r²SCAN+SOC single point with band energies, 2 runs (6 atoms, 75 k-points): 6 s (bands at 40 k-points) and 15 s (bands at 151 k-points) on 16 vCPUs (AMD EPYC).", "r²SCAN+SOC single point with band energies, 3 runs (6 atoms, 75 k-points): from 9 s (bands at 9 k-points) to 16 s (bands at 35 k-points) on 4 vCPUs (AMD EPYC), summing to 35 s.", "Gaussian-process model of a hybrid's correction to the bands, 3 runs: 2 s each on 4 vCPUs (AMD EPYC), summing to 6 s.", "HSE06+SOC single point with band energies, 2 runs (6 atoms, 75 k-points, light settings): 66 s (bands at 20 k-points) and 82 s (bands at 28 k-points) on 16 vCPUs (AMD EPYC).", "BoltzTraP2, band interpolation and Boltzmann transport (6 atoms, 16 bands, 203 irreducible k-points): 8 s on 4 vCPUs (AMD EPYC).", "BoltzTraP2, band interpolation and search for valleys (6 atoms, 16 bands, 203 irreducible k-points): 3 s on 4 vCPUs (AMD EPYC).", "Together these used 49 vCPU-minutes."]}}